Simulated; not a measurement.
{"formula": "C21H14N2O", "space_group": "P2_1", "property": "effective masses", "method": {"name": "r²SCAN+rVV10 without spin–orbit coupling or phonons, as the bare bands' conductivity masses, averaged over each edge's carriers at 300 K", "program": "The DFT code and BoltzTraP2 26.3.1"}, "notes": ["A carrier's mass is the harmonic mean over directions.", "The distance to the next band is the least at one k-point, among the states within 0.1 eV of the edge.", "A density-of-states mass gives the effective density of states at 300 K, and can lie under the conductivity mass where a band isn't parabolic.", "Coordinates of k are in the reciprocal axes of the conventional cell.", "The remaining notes are on the crystal's structure and ground state.", "In a crystal of molecules, the gap in r²SCAN+rVV10 was typically 35 to 45% narrower than by G₀W₀ in our tests."], "values": {"electron_mass_mₑ": 13, "electron_masses_by_direction_mₑ": {"at 6° from the normal to the bc plane": 6.4, "at 6° from c": 23, "along b": 30}, "electron_density_of_states_mass_mₑ": 11, "effective_density_of_conduction_states_at_300_K_per_cm3": 9.3e+20, "conduction_bottom_at": "Γ", "distance_to_the_next_conduction_band_eV": 0.0, "hole_mass_mₑ": 3.1, "hole_masses_by_direction_mₑ": {"at 2° from c": 1.7, "along b": 2.7, "at 2° from the normal to the bc plane": 31}, "hole_density_of_states_mass_mₑ": 3.5, "effective_density_of_valence_states_at_300_K_per_cm3": 1.6e+20, "valence_top_at": "zone-boundary point k = (0.5, 0, 0)", "distance_to_the_next_valence_band_eV": 0.05}, "structure": {"cell": {"a": 8.965, "b": 6.11, "c": 13.565, "beta": 91.81}, "sites": [["C", "2a", 0.0374, 0.0009, 0.2967], ["C", "2a", 0.0606, 0.6752, 0.4015], ["C", "2a", 0.0868, 0.1929, 0.5763], ["C", "2a", 0.1088, 0.1667, 0.2427], ["C", "2a", 0.1279, 0.8328, 0.3408], ["C", "2a", 0.1201, 0.5, 0.6897], ["C", "2a", 0.1303, 0.4978, 0.009], ["C", "2a", 0.1338, 0.4902, 0.9079], ["C", "2a", 0.1761, 0.3593, 0.6201], ["C", "2a", 0.2039, 0.6663, 0.0621], ["C", "2a", 0.2122, 0.6496, 0.8543], ["C", "2a", 0.2185, 0.6458, 0.7489], ["C", "2a", 0.2599, 0.1612, 0.229], ["C", "2a", 0.2826, 0.8296, 0.324], ["C", "2a", 0.283, 0.8217, 0.0126], ["C", "2a", 0.2911, 0.816, 0.9088], ["C", "2a", 0.3187, 0.7827, 0.7044], ["C", "2a", 0.3475, 0.9888, 0.2682], ["C", "2a", 0.3777, 0.9694, 0.8575], ["C", "2a", 0.3947, 0.9491, 0.7581], ["C", "2a", 0.3888, 0.5681, 0.5607], ["H", "2a", 0.0426, 0.3013, 0.2132], ["H", "2a", 0.0703, 0.3713, 0.0475], ["H", "2a", 0.0773, 0.3584, 0.8686], ["H", "2a", 0.1278, 0.5427, 0.4321], ["H", "2a", 0.1368, 0.0783, 0.5257], ["H", "2a", 0.1991, 0.6731, 0.1419], ["H", "2a", 0.3123, 0.2904, 0.1875], ["H", "2a", 0.3491, 0.7007, 0.3583], ["H", "2a", 0.3415, 0.9513, 0.0526], ["H", "2a", 0.367, 0.2501, 0.5508], ["H", "2a", 0.4142, 0.8823, 0.5745], ["H", "2a", 0.4349, 0.0988, 0.8985], ["H", "2a", 0.4661, 0.9838, 0.2549], ["H", "2a", 0.467, 0.0596, 0.7192], ["O", "2a", 0.4808, 0.5674, 0.4944], ["N", "2a", 0.3246, 0.3769, 0.59], ["N", "2a", 0.3505, 0.761, 0.6038]], "relaxed_in": "r²SCAN+rVV10", "starting_structure": "a measured one from the Crystallography Open Database"}, "ground_state": {"method": "r²SCAN+rVV10", "program": "dft", "energy_above_hull_meV_per_atom": 165, "magnetic_order": "none"}, "notes_on_the_results": {"notes": ["The remaining notes are on the crystal's structure and ground state.", "Its volume ends 6% smaller than in the measured structure from which it began. The calculation leaves out thermal and zero-point expansion."], "on_the_method": {"known_error": "We have no test on crystals of molecules or on bands as narrow as its electrons' and holes', whose masses depend strongly on the functional, and whose real carriers often hop as small polarons."}}, "run_times": {"this_property": ["r²SCAN+rVV10 single point with band energies, 6 runs (76 atoms, 12 k-points): from 11 s (bands at 1 k-point) to 4.3 min (bands at 320 k-points) on 16 vCPUs, summing to 13 min.", "BoltzTraP2, band interpolation and Boltzmann transport (76 atoms, 6 bands, 328 irreducible k-points): 2 s on 4 vCPUs (AMD EPYC).", "Together these used 3.6 vCPU-hours."]}}